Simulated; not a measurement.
{"formula": "C15H14O2", "space_group": "P-1", "property": "refractive index and optical absorption", "method": {"name": "r²SCAN+rVV10 by independent particles, moved to HSE06's gap, without excitons, local fields, phonons or spin–orbit coupling", "program": "dft", "known_error": "In our tests on three crystals of molecules or rare-gas atoms the refractive index was 6 to 9% too high, partly because their relaxed cells are denser than the measured ones."}, "notes": ["Local fields, which are strong in a molecule or a molecular ion, would lower the index most along its bonds, and can halve the birefringence, though they hardly changed a carbonate's.", "The onsets rest on HSE06's gap, which is too narrow in such crystals, and leave out excitons, which lower a real edge and so take back much of that error, or reverse it. In our two tests, that gap lay 0.3 and 0.4 eV above the measured edge of absorption.", "Coordinates of k are in the reciprocal axes of the conventional cell.", "The remaining notes are on the crystal's structure and ground state.", "In a crystal of molecules, the gap in r²SCAN+rVV10 was typically 35 to 45% narrower than by G₀W₀ in our tests."], "values": {"refractive_index_at_long_wavelengths": 1.83, "electronic_permittivity": 3.34, "refractive_index_at_589_nm": 1.9, "refractive_index_at_589_nm_by_polarisation": {"nearly perpendicular to the ac plane": 1.62, "at 32° from a": 1.95, "at 34° from c": 2.1}, "birefringence_at_long_wavelengths": 0.387, "birefringence_at_589_nm": 0.485, "abbe_number": 13, "onset_of_direct_absorption_at_1_per_μm_eV": 3.3, "onset_above_band_gap_eV": 0.03, "onset_of_direct_absorption_at_10_per_μm_eV": 3.43, "direct_absorption_at_589_nm_per_μm": 0, "efficiency_of_an_ideal_solar_cell_0.5_μm_thick_by_direct_absorption_percent": 2.1}, "structure": {"cell": {"a": 7.17, "b": 7.167, "c": 10.8, "alpha": 88.21, "beta": 88.1, "gamma": 82.3}, "sites": [["C", "2i", 0.0645, 0.0978, 0.1924], ["C", "2i", 0.0592, 0.1954, 0.0783], ["C", "2i", 0.0891, 0.8845, 0.7252], ["C", "2i", 0.1085, 0.693, 0.9532], ["C", "2i", 0.0876, 0.6137, 0.3008], ["C", "2i", 0.2293, 0.179, -0.0069], ["C", "2i", 0.2558, 0.7713, 0.7573], ["C", "2i", 0.2647, 0.6789, 0.8732], ["C", "2i", 0.2559, 0.6736, 0.3592], ["C", "2i", 0.2617, 0.6927, 0.4859], ["C", "2i", 0.4211, 0.7408, 0.5435], ["C", "2i", 0.4285, 0.7569, 0.6773], ["C", "2i", 0.4144, 0.7106, 0.2873], ["C", "2i", 0.4174, 0.2335, 0.531], ["C", "2i", 0.4255, 0.2432, 0.6597], ["H", "2i", -0.0218, 0.5942, 0.3706], ["H", "2i", 0.0274, 0.7198, 0.2331], ["H", "2i", 0.0813, 0.9622, 0.6372], ["H", "2i", 0.1158, 0.6152, 0.041], ["H", "2i", 0.1251, 0.4815, 0.2523], ["H", "2i", 0.1408, 0.6654, 0.5431], ["H", "2i", 0.193, 0.0097, 0.218], ["H", "2i", 0.2201, 0.2951, 0.9248], ["H", "2i", 0.2434, 0.0474, 0.9428], ["H", "2i", 0.279, 0.2101, 0.3902], ["H", "2i", 0.3035, 0.2172, 0.7161], ["H", "2i", 0.3567, 0.1784, 0.046], ["H", "2i", 0.3952, 0.5939, 0.8986], ["H", "2i", 0.4121, 0.7006, 0.1871], ["O", "2i", 0.2569, 0.199, 0.4818], ["O", "2i", 0.4181, 0.2404, 0.2721]], "relaxed_in": "r²SCAN+rVV10", "starting_structure": "a measured one from the Crystallography Open Database"}, "ground_state": {"method": "r²SCAN+rVV10", "program": "dft", "energy_above_hull_meV_per_atom": 152, "magnetic_order": "none"}, "notes_on_the_results": {"notes": ["Every transition is moved up by 0.73 eV, which makes the least direct gap 3.27 eV, as in HSE06. That is also its band gap, to within 0.02 eV.", "The transition across r²SCAN+rVV10's least direct gap, at the zone-boundary point k = (0, 0.5, 0.5), is forbidden or nearly so: its Kane energy 2|p|²/m is under 0.01 eV. The first transition at that point whose mean Kane energy is 1 eV or more lies 1.29 eV higher.", "Some polarisation reaches 1 per μm at 3.28 eV, and at 4.36 eV all of them do, a spread of 1.08 eV. The first polarisation lies at 45° from c and the last at 20° from b, 82° apart. In between, the strongest absorption falls back to 0.02 per μm, at 3.88 eV.", "Up to 10 eV, the mean ε₂, smoothed by 0.1 eV, has peaks of 2.3 at 3.5 eV, 3.7 at 4.7 eV, 4.7 at 5.8 eV and 0.79 at 7.7 eV.", "The remaining notes are on the crystal's structure and ground state.", "Its volume ends 9% smaller than in the measured structure from which it began. The calculation leaves out thermal and zero-point expansion."]}, "run_times": {"this_property": ["HSE06 single point with band energies (62 atoms, 24 k-points, bands at 7 k-points): 54 s on 32 vCPUs (Intel Xeon).", "r²SCAN+rVV10 single point with independent-particle optics (62 atoms, 36 k-points, 18-point k-mesh for the optics, 226 bands, k·p interpolation between the k-points): 33 s on 16 vCPUs (AMD EPYC).", "r²SCAN+rVV10 single point with independent-particle optics (62 atoms, 36 k-points, 1 k-point for the optics, 84 empty bands): 38 s on 16 vCPUs (Intel Xeon).", "Together these used 48 vCPU-minutes."]}}